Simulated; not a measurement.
{"formula": "Ni2Rh3Ir", "space_group": "P4/mmm", "property": "electric field gradients and quadrupole couplings", "method": {"name": "r²SCAN", "program": "dft", "known_error": "In our tests on 74 crystals, none a known magnet or with a U, 83 quadrupole couplings lay typically 10% from the measured ones, but small ones can be far off, and in four salts with nearly degenerate d orbitals Fe's Mössbauer splittings were mostly 1.6 to 3 times too large."}, "notes": ["Spin–orbit coupling is left out, which can move the gradients at and beside Ir. In our tests it moved some heavy elements' by next to nothing, and Bi's in Bi₂Se₃ by over half.", "The gradients are those of the magnetic state, whose order, uneven filling of the orbitals or slight distortion can give a site a gradient or an asymmetry that the structure's symmetry forbids.", "The remaining notes are on the crystal's structure and ground state.", "The magnetic orders were compared without spin–orbit coupling, which is strong on Rh, and can change which is lowest.", "r²SCAN can give a metal moments that are too large, or that the real one lacks, and can choose the wrong order."], "caution": "Some of these results are doubtful; see the notes after them.", "structure": {"cell": {"a": 2.669, "c": 10.897}, "sites": [["Ni", "2g", 0, 0, 0.1609], ["Rh", "1c", 0.5, 0.5, 0], ["Rh", "2h", 0.5, 0.5, 0.3262], ["Ir", "1b", 0, 0, 0.5]], "relaxed_in": "r²SCAN", "starting_structure": "a calculated one from the Alexandria database"}, "values": {"sites": null}, "ground_state": {"method": "r²SCAN", "program": "dft", "energy_above_hull_meV_per_atom": 41, "magnetic_order": "antiferromagnetic", "kind_of_order_is_decided_in_this_method": false}, "notes_on_the_results": {"notes": ["The gradients are for atoms at rest. Vzz is the tensor's principal value of largest size, in 10²¹ V/m², and η its asymmetry. C_Q is the size of eQVzz/h, for ¹⁹¹Ir, which has spin 3/2 and Q = +816 mb (Stone, IAEA, INDC(NDS)-0833, 2021). A site's number counts its element's sites in the structure's order. None is given as a value, since a gradient at Ir didn't settle.", "The gradient at Ir didn't settle, since its Vzz of about −0.06 changes by 0.13 on a coarser mesh of k-points.", "Vzz at other sites: Ni −3.04, Rh1 +0.08, Rh2 +1.11. Vzz at Rh1 is unsure, since it changes much with the k-points.", "At another element's site that isn't called unsure, a coarser mesh of k-points may change the gradient by up to a quarter, or by 0.04 × 10²¹ V/m² where it is small.", "The remaining notes are on the crystal's structure and ground state.", "The magnetic order is undecided, since the lowest states are too close to rank with confidence."]}, "run_times": {"this_property": ["r²SCAN single point with electric field gradients, 2 runs (12 atoms, spin-polarised, 800 eV cutoff): 61 s (676 k-points) and 76 s (1,156 k-points) on 16 vCPUs (AMD EPYC)."]}}